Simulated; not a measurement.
{"step": "Mo((CH3)3CNH)N* → Mo((CH3)3CN)N* + H*", "face": "β-Mo₂N(001)", "about": "Part of a network of reactions for the thermal atomic layer deposition of Mo2N on itself. The slab was cut from the crystal at rev-vdW-DF2's lattice (a = 4.244, c = 7.987 Å), and is 10.3 Å thick, with its lowest 67% of atoms held and Mo and N outermost. In rev-vdW-DF2 it had the lowest surface energy of 12 endings with the film's own formula, of 8 low-index faces that aren't polar, each in its smallest cell. In rev-vdW-DF2's tests of this slab with Cl, CO and an adatom, a finer k-mesh than the energies' moved an energy of adsorption by up to 0.03 eV (1.3%), a wider cell (where the site was the same) by 0.01 eV (0.4%), and more held layers by 0.01 eV (0.6%), where the percentages are of those energies' mean size. In rev-vdW-DF2 3.5% of the bulk crystal's phonon modes are imaginary, down to 125i cm⁻¹, so it may distort, though this slab didn't. By that functional's static energies this ending would take up more N wherever the film is stable, so a lone fragment here binds to a face that would probably be partly covered. Vibrations are taken on a rigid slab, so by the reduced mass the stretch of a bond to one of its N, other than H's, can be a quarter or more too low. The film is taken to be this form of the crystal, though it may grow in another, or be amorphous.", "method": "Plane-wave PAW DFT in our DFT code. rev-vdW-DF2 made the structures and vibrations, from starts that learned potentials proposed, and r²SCAN+rVV10, optB88-vdW and RPBE are single points on those structures. optB88-vdW is close kin to rev-vdW-DF2, so their agreement shows little, and RPBE has no dispersion, so it binds large fragments too weakly. A star marks what is adsorbed. Each fragment is alone in its cell on a clean face, where a film that grows is crowded and rough. Energies are electronic, with no zero-point energy unless they say so. The slab is Mo72N36, with its lowest 72 atoms held, in a cell of 1.08 nm² by 30 Å, with a dipole correction. Its k-mesh is 2×2 shifted for structures and 3×3 shifted for energies, which are extrapolated from a Gaussian smearing of 0.2 eV. Each energy had a search for lower electronic states. rev-vdW-DF2's also tested for a magnet, and the other methods have spin only where it found one. Wavenumbers are with the slab held still, so by the reduced mass the stretch of a bond to one of its atoms is too low, by up to about half where that atom is much the lighter. Reactants and products are each at their lowest found, and apart, from runs that aren't among those timed here. Atoms count as bonded within 1.22 times the sum of their covalent radii plus 0.1 Å, and hollows of different stacking aren't told apart.", "search": "The learned potential PET-MAD began 18 scans and 40 guesses with the bonds half made, and refined the lowest, which it also tried at 24 other places. Another learned potential climbed from 32 copies of the lowest tops. DFT tried 4 of the lowest paths, and a lower one may exist. Moves between sites and conformers are taken to be faster than the step. One calculator jumped between all these structures, which is the likely cause of any warning on its trajectory's energy.", "known_errors": ["Against 15 barriers of small molecules on Ru, Rh, Ir and NiAl, derived from measurements (three are those of functionals that match molecular beams, one of them RPBE), the mean absolute error was 0.41 eV (46% of the mean size) in rev-vdW-DF2, 0.50 (55%) in r²SCAN+rVV10, 0.35 (39%) in optB88-vdW and 0.16 (18%) in RPBE. On average rev-vdW-DF2 put the 7 from the gas 0.56 eV (77%) too low, the 5 splittings on the surface 0.29 eV (31%) too low and the 3 recombinations 0.28 eV (22%) too high. In rev-vdW-DF2, 29 differences between them of over 0.2 eV (0.87 on average) were 58% off, and 86% had the right sign. So rev-vdW-DF2 missed our pass mark (0.2 eV and 25%, with differences under 50% off and 85% right in sign). RPBE met it. Trends between faces are barely tested. No measured case had a halogen, a precursor or a large ligand, or was on Mo or a silicide.", "In all 26 whole reactions that were checked against tabulated enthalpies (of metal halides, carbonyls and RuO₄), all four methods put the way from the gaseous precursor to the film too far uphill, by a mean 1.6 to 1.9 eV a molecule (47% to 57% of the mean size). Their spread doesn't show this error, and how it's shared among the steps is unknown.", "A random 162 steps were searched again on PET-MAD alone, about three times as hard and from another seed. In rev-vdW-DF2 its top was over 0.1 eV lower (about 14% of a typical barrier) in 24, and that much higher in 11. Only 10 of the lower ones were converged saddles that lead to the products, and those were at most 0.5 eV lower.", "As a test of the program alone, VASP made r²SCAN+rVV10 single points on the same structures for 1099 steps of smaller fragments without spin. Its barriers differed from our DFT code's by a mean 0.004 eV (0.6% of their mean size), and by at most 0.03."], "outcome": "The top is a saddle that was converged on DFT's forces, with a negative curvature along its mode. DFT relaxations from its two sides gave the structures before and after it. Those could stop at 0.05 eV/Å, so either may be a shelf and no true minimum.", "top_above_the_reactants_eV": {"rev-vdW-DF2": 1.03, "r²SCAN+rVV10": 1.11, "optB88-vdW": 1.07, "RPBE": 1.09, "range": "0.08 eV, 7% of their mean size (0.08 eV without RPBE)"}, "reaction_energy_eV": {"rev-vdW-DF2": -0.17, "r²SCAN+rVV10": -0.14, "optB88-vdW": -0.13, "RPBE": -0.04, "range": "0.13 eV, 108% of their mean size (0.04 eV without RPBE)", "signs": "agree"}, "rates": {"about": "By transition-state theory, at kT/h over the highest in free energy of the top and the two sides, with no tunnelling, diffusion or count of equivalent paths. Where two fragments meet, a constant is per site, and is to be multiplied by both coverages. The adsorbate's atoms vibrate harmonically on a rigid slab, with imaginary modes and those under 50 cm⁻¹ raised to that, which understates the entropy of what is loosely bound.", "°C": [200, 300, 400], "forward": {"rev-vdW-DF2_zero_point_change_to_the_top_eV": -0.18, "rev-vdW-DF2_prefactor_over_the_top_at_300_°C_per_s": "7.2e+12", "log10_rate_constant_per_s": {"rev-vdW-DF2": [3.7, 5.4, 6.5], "r²SCAN+rVV10": [2.9, 4.7, 5.9], "optB88-vdW": [3.2, 5.0, 6.2], "RPBE": [3.0, 4.8, 6.0], "range": [0.8, 0.7, 0.6], "range_without_RPBE": [0.8, 0.7, 0.6]}}, "backward": {"rev-vdW-DF2_zero_point_change_to_the_top_eV": 0.03, "rev-vdW-DF2_prefactor_over_the_top_at_300_°C_per_s": "9.5e+12", "log10_rate_constant_per_s": {"rev-vdW-DF2": [-0.1, 2.2, 3.8], "r²SCAN+rVV10": [-0.6, 1.8, 3.5], "optB88-vdW": [-0.2, 2.1, 3.8], "RPBE": [0.5, 2.7, 4.3], "range": [1.1, 0.9, 0.8], "range_without_RPBE": [0.5, 0.4, 0.3]}}}, "in_rev-vdW-DF2": {"apart": {"Mo((CH3)3CNH)N*": "Mo to 4 Mo; N to 1 Mo (×2)", "Mo((CH3)3CN)N*": "Mo to 4 Mo; N to 1 Mo (×2)", "H*": "H to 4 Mo"}, "along_the_path": {"before": {"eV_against_the_top_on_the_structures_mesh": -1.0, "parting_N15–H16_Å": 1.03, "bonded": "Mo to 4 Mo; N to 1 Mo (×2)"}, "top": {"eV_against_the_top_on_the_structures_mesh": 0.0, "parting_N15–H16_Å": 1.45, "bonded": "Mo to 4 Mo; N to 1 Mo (×2); H to 1 Mo"}, "after": {"eV_against_the_top_on_the_structures_mesh": -1.15, "parting_N15–H16_Å": 2.98, "bonded": "Mo to 4 Mo; N to 1 Mo (×2); H to 4 Mo"}}, "at_the_top": {"bonds_to_the_slab_Å": {"Mo1–Mo(s)": [2.59, 2.71, 2.72, 2.74], "N15–Mo(s)": [2.17], "H16–Mo(s)": [1.85], "N17–Mo(s)": [1.91]}, "own_bonds_Å": {"C2–C6": 1.54, "C6–C7": 1.54, "C6–C11": 1.54, "Mo1–N15": 2.0, "C6–N15": 1.48, "Mo1–N17": 1.86}, "bader_charge_e": -0.99, "bader_charges_e": {"Mo1": 0.85, "C2": 0.01, "C6": 0.37, "C7": 0.02, "C11": -0.02, "N15": -1.09, "N17": -1.06}, "work_function_eV": {"clean": 4.15, "with_it": 3.92}, "d_band_centre_of_the_bonded_atoms_when_clean_eV": -0.3, "largest_move_of_a_slab_atom_Å": 0.26, "wavenumbers_cm-1": "1269i 44 71 78 117 149 170 208 223 235 251 278 290 315 358 377 452 476 521 568 714 744 780 878 897 931 952 989 1011 1154 1188 1203 1288 1337 1359 1410 1424 1433 1438 1441 1467 1534 2764 2920 2926 2961 2987 2994 3000 3005 3017", "structure_Å": "Mo1 0.00 0.00 1.49; C2 0.41 2.07 4.09; H3 0.51 2.72 4.97; H4 -0.60 2.21 3.66; H5 0.50 1.02 4.42; C6 1.49 2.40 3.05; C7 2.88 2.19 3.66; H8 3.67 2.44 2.93; H9 3.01 1.14 3.97; H10 3.03 2.84 4.54; C11 1.33 3.86 2.61; H12 0.32 4.04 2.20; H13 2.13 4.11 1.87; H14 1.48 4.56 3.45; N15 1.30 1.46 1.92; H16 2.52 1.76 1.21; N17 -1.37 -1.22 1.78; Mo(s) -1.65 -1.52 -0.09; Mo(s) 1.40 1.56 -0.24; Mo(s) -1.57 1.40 -0.24; Mo(s) 1.27 -1.46 -0.23"}}, "doubts": ["Some of these results are doubtful; see the notes after them."], "notes_on_the_results": {"doubts": ["Mo((CH3)3CN)N* had the program's warning on its electronic state: density in vacuum."]}, "run_times": ["a search for a fragment's poses with the learned potential PET-MAD (125 atoms): 851 s on 16 vCPUs (AMD EPYC).", "a search for a step's saddles with the learned potential PET-MAD (125 atoms): 1,042 s on 16 vCPUs (AMD EPYC).", "rev-vdW-DF2 search for a saddle and its ends in our DFT code, with the learned potential PET-MAD choosing the steps, 2 runs (125 atoms): 1,793 to 1,924 s each on 16 vCPUs (Intel Xeon).", "rev-vdW-DF2 relaxation of a slab in our DFT code (108 atoms): 56 s on 16 vCPUs (AMD EPYC).", "rev-vdW-DF2 single point on a slab in our DFT code, with a search for lower electronic states, 3 runs (108 to 125 atoms): 44 to 1,090 s each on 16 vCPUs (AMD EPYC, Intel Xeon).", "r²SCAN+rVV10 single point on a slab in our DFT code, with a search for lower electronic states, 2 runs (108 to 125 atoms): 206 to 1,169 s each on 16 vCPUs (AMD EPYC, Intel Xeon).", "optB88-vdW single point on a slab in our DFT code, with a search for lower electronic states, 2 runs (108 to 125 atoms): 100 to 107 s each on 16 vCPUs (AMD EPYC, Intel Xeon).", "RPBE single point on a slab in our DFT code, with a search for lower electronic states, 2 runs (108 to 125 atoms): 61 to 223 s each on 16 vCPUs (AMD EPYC, Intel Xeon).", "searches for saddles and their ends with a learned potential, and not DFT (125 atoms): 14 s on one shared H100.", "rev-vdW-DF2 force constants of an adsorbate by finite differences in our DFT code, 3 runs (125 atoms): 788 to 1,171 s each on 16 vCPUs (AMD EPYC, Intel Xeon)."]}